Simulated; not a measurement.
{"property": "migration barrier of a dopant or an impurity", "host": "GaP", "host_structure": "zinc-blende", "guest": "C", "defect": "interstitial C", "charge": 2, "unpaired_electrons": 0, "choice_of_charge": "A rough first look in r²SCAN tried the charges +4, +2, 0 and −2. This one was taken as the lowest of those over part of the gap. It needn't be the stable one at a given Fermi level.", "definition": "The highest point of the lowest path that was found on which the guest can travel without end in at least one direction, counted from the defect's lowest form (a form is a relaxed local minimum), at a fixed charge and spin. As for diffusion in equilibrium, the path needn't pass through that form, though a guest that starts there has to get out of it first. The guest may take a host atom's site while that atom stays beside it (within 3.3 Å for the lowest form, unless the path has a lower one, and about 4.7 Å on the way, or 0.3 Å more in the larger cell). It leaves out the energy to form the defect, and any trapping at others.", "method": "Plane-wave PAW DFT in our DFT code, on the host's r²SCAN lattice, with the supercell fixed and all atoms free. Forms were relaxed from many starts and joined by climbing-image elastic bands, in r²SCAN at 420 eV, in 64 sites with 2×2×2 k-points. The search then went on from its low forms and hops in 216 sites with one mean-value k-point. In all it took 151 relaxations and 116 bands in r²SCAN. r²SCAN's barrier is from single points on the deciding structures, at 520 eV with 2×2×2 k-points. HSE06's adds to each of those the change from r²SCAN to HSE06 in the 64-site cell, where both relaxed the forms and the bands. HSE06 had no search of its own. The barrier has no spin polarisation. Single points at 420 eV, with the searches' k-points, then tested the lowest form and the highest saddle against r²SCAN's triplet and, if that lay under 2.5 eV above, against a start with opposite spins. Warnings about magnetism can come from those. A charged cell has a uniform background, and no correction, which would nearly cancel in a barrier. There is no zero-point, thermal, spin–orbit or added dispersion term.", "known_errors": "Against measured barriers of interstitials, r²SCAN missed 13 in covalent semiconductors, mostly silicon, by 0.11 eV on average (at worst 0.75 too low); 5 of H, Li and He in TiO₂, SnO₂ and In₂O₃ by 0.42 eV on average (at worst 1.15 too low); and 10 loosely measured ones, most in nitrides, by 0.43 eV on average (at worst 1.15 too low). HSE06 did about as well. None was of a halogen or in HfO₂, ZrO₂ or Al₂O₃, and a measured barrier can include trapping or be along a harder direction. The search can miss a lower form or path. A second one, with other random starts and twice the effort, moved 3 of 97 barriers by over 0.1 eV. VASP, on the same structures, came within 0.02 eV of 18 r²SCAN barriers of closed-shell defects in hosts with a gap, on average, and 0.11 at worst.", "migration_barrier_eV": {"r2SCAN": 1.21, "HSE06": 1.32}, "r2SCAN_barrier_is_for_travel": "in all three dimensions", "directions": {"about": "These are r²SCAN's as relaxed, and those by extent count from form A. Directions and planes are in the conventional cell, and stand for their equivalents, which together may span more dimensions than one path does. All but the lowest had a lighter search, and so are upper bounds.", "r2SCAN_barriers_by_extent_of_travel_eV": {"in all three dimensions": 1.16}}, "path": {"about": "Structures and energies here are r²SCAN's as relaxed, before the final single points, and energies count from form A. A letter stands for all of a form's copies by symmetry, and a hop may be taken either way. Up to five of the lowest forms are listed, with those on the path. Other atoms than those named may lie well off their sites.", "forms": {"A": {"r2SCAN_energy_eV": 0.0, "is": "C between the sites. Nearest to the guest are 2 P at 1.75 Å and 1 Ga at 1.91 Å."}, "B": {"r2SCAN_energy_eV": 0.38, "is": "C 0.8 Å from a site of P, with a displaced P atom 1.6 Å from it. Nearest to the guest are 1 P at 1.62 Å and 2 Ga at 2.07 to 2.09 Å."}, "C": {"r2SCAN_energy_eV": 0.38, "is": "C 0.7 Å from a site of P, with a displaced P atom 1.6 Å from it. Nearest to the guest are 1 P at 1.59 Å and 1 Ga at 1.95 Å."}, "D": {"r2SCAN_energy_eV": 0.94, "is": "C 0.7 Å from a site of Ga, with a displaced Ga atom 1.9 Å from it. Nearest to the guest are 1 Ga at 1.86 Å and 3 P at 1.95 to 1.96 Å."}, "E": {"r2SCAN_energy_eV": 1.28, "is": "C between the sites. Nearest to the guest are 3 P at 1.91 Å."}}, "hops": [{"hop": 1, "between": ["A", "C"], "largest_moves": "C by 1.4 Å and P by 1.1 Å", "r2SCAN_energies_along_it_eV": [-0.04, 0.16, 1.16, 0.77, 0.42, 0.36], "is_the_highest": true}, {"hop": 2, "between": ["B", "C"], "largest_moves": "P by 0.9 Å and C by 0.7 Å", "r2SCAN_energies_along_it_eV": [0.38, 0.42, 0.47, 0.41, 0.36]}], "a_sequence_of_hops_that_repeats": [1, 2, 2, 1], "at_the_highest_saddle": "Nearest to the guest are 1 P at 1.65 Å and 1 Ga at 1.86 Å."}, "other_spins_with_energies_over_this_lowest_form": [{"unpaired_electrons": 2, "lowest_form_eV": {"r2SCAN_in_the_smaller_cell": 0.33}, "top_of_its_path_eV": {"r2SCAN_in_the_smaller_cell": 1.59}}], "r2SCAN_as_relaxed_by_sites_in_the_supercell_eV": {"64": 1.18, "216": 1.16, "64, for the larger cell's form and saddle": 1.18}, "structures": {"about": "The cells are the host's r²SCAN ones. The atoms are those within 4.5 Å of the guest, in Å from it, as r²SCAN relaxed them. The saddle needn't lie beside the lowest form.", "space_group": "F-43m (216)", "conventional_cell_ang": [[5.451, 0.0, 0.0], [0.0, 5.451, 0.0], [0.0, 0.0, 5.451]], "supercell_ang": [[0.0, -16.353, 0.0], [-16.353, 0.0, 0.0], [0.0, 0.0, -16.353]], "lowest_form": ["C 0.00 0.00 0.00", "P 1.17 1.19 -0.54", "P -1.19 -1.17 -0.54", "Ga 0.01 -0.01 1.91", "Ga 2.78 -0.09 -1.83", "Ga 0.09 -2.79 -1.83", "Ga -0.10 2.79 -1.84", "Ga -2.79 0.09 -1.84", "P -1.49 1.48 2.68", "P 1.50 -1.50 2.69", "P 1.38 -1.38 -3.16", "P -1.40 1.40 -3.17", "Ga 2.59 2.59 1.07", "Ga -2.60 -2.59 1.07", "Ga -2.72 2.72 1.04", "Ga 2.73 -2.73 1.05", "P 4.07 -1.35 -0.31", "P 1.34 -4.07 -0.31", "P -1.35 4.07 -0.32", "P -4.07 1.35 -0.32", "Ga -0.01 0.01 -4.48"], "highest_saddle": ["C 0.00 0.00 0.00", "P 1.00 -0.99 0.87", "Ga -0.70 0.70 -1.58", "P -1.69 1.69 0.53", "Ga -0.65 -2.40 2.08", "Ga 2.40 0.65 2.08", "P 0.92 2.03 -2.45", "P -2.03 -0.92 -2.45", "Ga 2.27 -2.27 -0.90", "Ga -3.22 0.44 1.86", "Ga -0.44 3.22 1.86", "P -1.89 -0.87 3.29", "P 0.87 1.89 3.29", "Ga -3.25 -2.23 -0.87", "Ga 2.23 3.25 -0.87", "P -1.86 -3.59 0.48", "P 3.59 1.86 0.48", "P 0.83 -3.56 -2.23", "P 3.56 -0.83 -2.23", "Ga -0.50 -2.25 -3.68", "Ga 2.25 0.50 -3.68"]}, "warnings_in_any_run_including_those_set_aside": {"cutoff_below_recommended": "The cutoff of 420 eV is below the recommended 500 eV.", "neb_end_point": "The first end point has a residual force of 0.0544 eV/Å, so the barrier from this end point is underestimated.", "lost_moment": "An atom or the cell lost its initial magnetic moment.", "changed_spin": "The magnetic moment of an atom or the cell changed by 0.3 Bohr magnetons between two SCF runs."}, "run_times": ["a first look at one charge, with several r²SCAN relaxations side by side, in our DFT code (65 atoms): 683 s on 16 vCPUs (AMD EPYC).", "a stretch of the search, which is many r²SCAN relaxations and elastic bands, in our DFT code, 12 runs (65 to 217 atoms): 2,842 to 7,088 s each on 16 vCPUs (AMD EPYC).", "r²SCAN single point, in our DFT code, 6 runs (65 atoms): 20 to 48 s each on 16 vCPUs (AMD EPYC).", "r²SCAN single point, at the higher cutoff and on the finer mesh, in our DFT code, 3 runs (217 atoms): 220 to 333 s each on 16 vCPUs (AMD EPYC).", "relaxations in r²SCAN and then in HSE06, in our DFT code (65 atoms): 202 s on 16 vCPUs (AMD EPYC).", "elastic bands in r²SCAN and then in HSE06, with their ends' relaxations, in our DFT code, 2 runs (65 atoms): 724 to 1,380 s each on 16 vCPUs (AMD EPYC).", "HSE06 single point, in our DFT code (65 atoms): 152 s on 16 vCPUs (AMD EPYC).", "r²SCAN single points that test a closed shell against spin-polarised states, in our DFT code (217 atoms): 710 s on 16 vCPUs (AMD EPYC).", "r²SCAN and HSE06 single points that test a closed shell against spin-polarised states, in our DFT code, 2 runs (65 atoms): 848 to 890 s each on 16 vCPUs (AMD EPYC)."]}